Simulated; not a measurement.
{"formula": "Rb3Au2TlBi2", "space_group": "Pm", "property": "effective masses", "method": {"name": "r²SCAN+rVV10 without spin–orbit coupling or phonons, as the bare bands' conductivity masses, averaged over each edge's carriers at 300 K", "program": "The DFT code and BoltzTraP2 26.3.1", "known_error": "In our tests against HSE06 with spin–orbit coupling, r²SCAN's mean masses were 8% off for the electrons of 12 semiconductors and 13% off for the holes of nine, which were mostly too light."}, "notes": ["A carrier's mass is the harmonic mean over directions.", "The distance to the next band is the least at one k-point, among the states within 0.1 eV of the edge.", "Spin–orbit coupling on its heavy atoms can change the masses markedly.", "Coordinates of k are in the reciprocal axes of the conventional cell.", "The remaining notes are on the crystal's structure and ground state.", "Without spin–orbit coupling, the gap in r²SCAN+rVV10 of a compound of Pb, Bi or Po can be far wider than the real one, as it is in PbTe and Bi₂Te₃.", "With spin–orbit coupling a gap in r²SCAN+rVV10 is usually too narrow, so it needn't be nearer the real one than the gap without."], "caution": "Some of these results are doubtful; see the notes after them.", "values": {"electron_mass_mₑ": 0.58, "electron_masses_by_direction_mₑ": {"at 7° from a": 0.39, "along b": 0.51, "at 7° from the normal to the ab plane": 1.5}, "electron_density_of_states_mass_mₑ": 0.61, "effective_density_of_conduction_states_at_300_K_per_cm3": 1.2e+19, "conduction_bottom_at": "Γ", "distance_to_the_next_conduction_band_eV": 0.79, "hole_mass_mₑ": 0.42, "hole_masses_by_direction_mₑ": {"along b": 0.27, "at 4° from [101]": 0.48, "at 10° from [10−1]": 0.72}, "hole_density_of_states_mass_mₑ": 0.44, "effective_density_of_valence_states_at_300_K_per_cm3": 7.4e+18, "valence_top_at": "zone-boundary point k = (0.5, 0.5, −0.5)", "distance_to_the_next_valence_band_eV": 0.93}, "structure": {"cell": {"a": 6.315, "b": 6.992, "c": 6.977, "beta": 111.71}, "sites": [["Rb", "1a", 0, 0, 0], ["Rb", "1a", 0.3659, 0, 0.6941], ["Rb", "1b", 0.0105, 0.5, 0.2612], ["Au", "2c", 0.4911, 0.2772, 0.1637], ["Tl", "1b", 0.653, 0.5, 0.582], ["Bi", "1a", 0.7528, 0, 0.4173], ["Bi", "1b", 0.2391, 0.5, 0.8298]], "relaxed_in": "r²SCAN+rVV10", "starting_structure": "a calculated one from the Open Quantum Materials Database"}, "ground_state": {"method": "r²SCAN+rVV10", "program": "dft", "energy_above_hull_meV_per_atom": 34, "magnetic_order": "none"}, "notes_on_the_results": {"notes": ["Spin–orbit coupling may invert these bands, which would make these masses false."]}, "run_times": {"this_property": ["r²SCAN+rVV10 single point with band energies, 6 runs (8 atoms, 90 k-points): from 19 s (bands at 62 k-points) to 43 s (bands at 257 k-points) on 16 vCPUs (Intel Xeon), summing to 3.0 min.", "BoltzTraP2, band interpolation and Boltzmann transport (8 atoms, 2 bands, 737 irreducible k-points): 28 s on 4 vCPUs (AMD EPYC).", "Together these used 51 vCPU-minutes."]}}